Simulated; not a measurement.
{"material": "an amorphous solid of 31.2% In₂O₃, 31.2% Ga₂O₃, 37.5% ZnO by moles", "nominal_atomic_percent": {"Ga": 16.13, "In": 16.13, "O": 58.06, "Zn": 9.68}, "how_its_cells_were_made": "The learned potential PET-MAD-S 1.6 cooled 6 melts of about 99 atoms (starting temperature 3100 to 3700 K) at 68 to 82 K/ps, with its pressure corrected to DFT's, to 45% of their starting temperature, and then to 300 K in a few ps. VASP, in r²SCAN+rVV10 without spin, then relaxed each glass's atoms and volume at 0 K. Springs kept the hot anions from pairing. So fast a quench leaves more disorder than a real glass has, and the composition may really crystallise or unmix.", "cell": "Number 1 of 6. One cell's values scatter about the glass's.", "atoms_in_the_cell": {"Ga": 16, "In": 16, "O": 58, "Zn": 10}, "structure": {"method": "A learned potential's quench, last relaxed in r²SCAN+rVV10 by our DFT code.", "cubic_cell_side_angstrom": 10.765, "positions_angstrom": {"Ga": [[8.24, 9.07, 4.25], [0.27, 6.44, 10.49], [4.1, 9.53, 0.4], [2.84, 7.34, 5.01], [1.71, 1.57, 5.09], [1.79, 7.95, 2.23], [9.56, 0.42, 9.8], [4.66, 10.36, 8.49], [6.64, 3.48, 2.84], [2.11, 8.13, 8.62], [3.73, 10.2, 3.42], [4.94, 3.57, 8.38], [2.71, 4.83, 9.46], [1.36, 3.36, 1.27], [7.84, 0.71, 6.85], [8.47, 6.15, 9.09]], "In": [[0.82, 5.86, 7.03], [5.71, 6.68, 7.71], [5.41, 9.49, 5.77], [4.46, 2.13, 0.1], [9.46, 9.22, 1.48], [10.27, 6.76, 4.31], [3.89, 5.29, 2.26], [1.13, 0.53, 1.81], [6.28, 6.19, 4.39], [9.56, 8.68, 7.69], [1.63, 0.26, 8.05], [10.56, 3.35, 9.1], [9.38, 1.43, 4.3], [3.84, 4.55, 5.83], [8.55, 5.7, 2.03], [8.27, 4.29, 6.22]], "O": [[7.02, 5.88, 6.35], [3.2, 2.62, 5.23], [6.64, 5.64, 9.42], [10.3, 6.74, 8.6], [2.5, 1.91, 0.91], [10.68, 10.53, 0.4], [6.08, 0.31, 7.17], [5.45, 8.2, 0.08], [7.74, 4.68, 3.92], [5.13, 8.68, 7.7], [7.77, 7.78, 8.39], [10.74, 2.38, 1.96], [7.83, 1.95, 2.98], [3.14, 9.42, 9.46], [6.01, 2.7, 9.55], [10.39, 10.49, 3.29], [3.54, 0.55, 7.39], [2.01, 5.49, 5.17], [2.36, 3.94, 2.72], [9.64, 8.44, 5.56], [10.02, 5.36, 5.79], [2.02, 6.64, 9.71], [8.38, 9.79, 10.52], [8.92, 7.67, 2.99], [1.18, 8.02, 4.04], [0.63, 9.25, 8.47], [7.57, 3.99, 1.23], [8.97, 2.2, 10.24], [8.15, 10.67, 5.18], [1.39, 4.25, 8.09], [4.51, 6.54, 5.55], [5.12, 0.44, 4.45], [8.8, 4.36, 8.44], [0.89, 4.51, 10.68], [6.6, 8.27, 4.6], [5.0, 9.97, 2.09], [8.94, 10.67, 8.05], [5.27, 2.27, 2.1], [9.17, 6.2, 0.08], [5.08, 4.38, 3.72], [8.48, 2.29, 6.14], [2.44, 0.81, 3.5], [7.65, 9.79, 2.56], [6.33, 6.5, 2.13], [3.55, 9.08, 4.85], [3.25, 7.08, 2.9], [0.32, 1.41, 9.02], [5.0, 0.16, 10.24], [4.11, 5.28, 8.05], [3.39, 3.05, 9.28], [0.4, 7.71, 1.09], [5.41, 3.33, 6.63], [0.26, 2.61, 4.76], [0.97, 0.22, 6.05], [2.57, 9.56, 1.7], [2.09, 7.53, 6.86], [10.5, 5.33, 2.8], [4.05, 5.03, 0.25]], "Zn": [[6.27, 8.45, 2.09], [3.68, 2.45, 3.23], [6.4, 0.55, 2.84], [0.82, 4.27, 4.02], [7.56, 3.64, 9.97], [6.94, 8.88, 9.8], [5.62, 6.22, 0.17], [0.42, 9.61, 4.89], [8.93, 2.45, 1.38], [4.75, 1.56, 6.1]]}}, "density": {"method": "The volume that VASP's r²SCAN+rVV10 gave after the learned potential's quench.", "known_error": "It was 4% from the measured density (root mean square) in 45 oxide glasses and dense films.", "g_per_cm3": 6.04}, "thermal_conductivity": {"method": "Calculated by the harmonic theory of Allen and Feldman, in r²SCAN+rVV10 without spin, by our plane-wave PAW DFT code. That relaxed the cell's atoms again at its volume, to 0.003 eV/Å, and found its force constants by perturbation theory, at 500 eV and Γ. They were interpolated to 4×4×4 wavevectors, with the long-ranged forces of the Born charges. A mode's diffusivity sums its couplings to the others by the heat flux, and we gave that sum's delta function a Gaussian's standard deviation of 1 meV, which is four spacings of the lower half of the modes. The modes have Bose–Einstein statistics, and the structure is frozen at every temperature. Anharmonicity, the long free paths of sound waves, any electrons' heat and a film's interfaces are left out.", "known_error": "It usually reads low, and it failed its check on films. For about 55 bulk oxide glasses at room temperature, it gave a median 0.8 of the measured value, and 0.65 to 1.1 for eight in ten. About a quarter of those were measured as diffusivities, which we multiplied by our own heat capacities. For 19 oxide and nitride films the median was 0.8 too, but that range was 0.5 to 1.6, and it predicted the changes between one laboratory's films no better than assuming none. In–Zn and In–Ga–Zn oxides read 0.45 to 0.75, and no oxide of Hf or Zr could be checked. Other temperatures are nearly unchecked, and the cold values can be much lower still, as Si₃N₄'s was at 100 K.", "at_300_k_w_per_m_k": 0.8, "along_x_y_and_z_at_300_k_w_per_m_k": [0.783, 0.839, 0.777], "by_temperature_w_per_m_k": {"100 K": 0.454, "150 K": 0.595, "200 K": 0.69, "250 K": 0.755, "300 K": 0.8, "400 K": 0.854, "500 K": 0.883, "600 K": 0.9}}, "dielectric_response": {"method": "Perturbation theory in r²SCAN+rVV10 by our DFT code, on a shifted 2×2×2 mesh, with the ions' part from the harmonic modes at Γ. One soft mode can dominate that part in a cell.", "known_error": "These weren't themselves checked against measurements. In 356 oxide cells both constants were a median 2% above those of a method in VASP, whose static constant erred by about 25% against measured oxides. That one was 1.6 to 1.8 times too high for five of nine films with much La or Zr, and only 0.4 to 0.6 of the four highest measured constants, those of Nb₂O₅, SrTa₂O₆, LaLuO₃ and a bismuth borate.", "electronic_dielectric_constant": 4.1, "static_dielectric_constant": 14.8, "mean_born_charges_e": {"Ga": 2.96, "In": 3.21, "O": -2.07, "Zn": 2.15}}, "run_times": ["r²SCAN+rVV10 relaxation, perturbation theory with a field and Allen–Feldman sums in our DFT code (100 atoms): 751 s on 16 vCPUs (AMD EPYC)."]}